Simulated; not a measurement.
{"step": "CHCHCCH* + O* → CHCCHC* + OH*", "face": "Ru(10-15)", "about": "Part of a network of reactions for the thermal atomic layer deposition of Ru on itself. The slab was cut from the crystal at rev-vdW-DF2's lattice (a = 2.711, c = 4.276 Å), and is 7.2 Å thick, with its lowest 50% of atoms held. It has narrow (0001) terraces, between steps of both close-packed sorts. In rev-vdW-DF2's tests of this slab with Cl, CO and an adatom, a finer k-mesh than the energies' moved an energy of adsorption by up to 0.01 eV (0.6%), a wider cell (where the site was the same) by 0.01 eV (0.6%), and more held layers by 0.13 eV (7.0%), where the percentages are of those energies' mean size.", "method": "Plane-wave PAW DFT in our DFT code. rev-vdW-DF2 made the structures and vibrations, from starts that learned potentials proposed, and r²SCAN+rVV10, optB88-vdW and RPBE are single points on those structures. optB88-vdW is close kin to rev-vdW-DF2, so their agreement shows little, and RPBE has no dispersion, so it binds large fragments too weakly. A star marks what is adsorbed. Each fragment is alone in its cell on a clean face, where a film that grows is crowded and rough. Energies are electronic, with no zero-point energy unless they say so. The slab is Ru80, with its lowest 40 atoms held, in a cell of 1.35 nm² by 22.5 Å, with a dipole correction. Its k-mesh is 2×2 shifted for structures and 3×3 for energies, which are extrapolated from a Gaussian smearing of 0.2 eV. Each energy had a search for lower electronic states. rev-vdW-DF2's also tested for a magnet, and the other methods have spin only where it found one. Wavenumbers are with the slab held still, so by the reduced mass the stretch of a bond to one of its atoms is too low, by up to about half where that atom is much the lighter. Reactants and products are each at their lowest found, and apart, from runs that aren't among those timed here. Atoms count as bonded within 1.22 times the sum of their covalent radii plus 0.1 Å, and hollows of different stacking aren't told apart.", "search": "The learned potential PET-MAD began 18 scans and 40 guesses with the bonds half made, and refined the lowest, which it also tried at 24 other places. Another learned potential climbed from 32 copies of the lowest tops. DFT tried 2 of the lowest paths, and a lower one may exist. Moves between sites and conformers are taken to be faster than the step. One calculator jumped between all these structures, which is the likely cause of any warning on its trajectory's energy.", "known_errors": ["Against 15 barriers of small molecules on Ru, Rh, Ir and NiAl, derived from measurements (three are those of functionals that match molecular beams, one of them RPBE), the mean absolute error was 0.41 eV (46% of the mean size) in rev-vdW-DF2, 0.50 (55%) in r²SCAN+rVV10, 0.35 (39%) in optB88-vdW and 0.16 (18%) in RPBE. On average rev-vdW-DF2 put the 7 from the gas 0.56 eV (77%) too low, the 5 splittings on the surface 0.29 eV (31%) too low and the 3 recombinations 0.28 eV (22%) too high. In rev-vdW-DF2, 29 differences between them of over 0.2 eV (0.87 on average) were 58% off, and 86% had the right sign. So rev-vdW-DF2 missed our pass mark (0.2 eV and 25%, with differences under 50% off and 85% right in sign). RPBE met it. Trends between faces are barely tested. No measured case had a halogen, a precursor or a large ligand, or was on Mo or a silicide.", "A random 162 steps were searched again on PET-MAD alone, about three times as hard and from another seed. In rev-vdW-DF2 its top was over 0.1 eV lower (about 14% of a typical barrier) in 24, and that much higher in 11. Only 10 of the lower ones were converged saddles that lead to the products, and those were at most 0.5 eV lower.", "As a test of the program alone, VASP made r²SCAN+rVV10 single points on the same structures for 1099 steps of smaller fragments without spin. Its barriers differed from our DFT code's by a mean 0.004 eV (0.6% of their mean size), and by at most 0.03."], "outcome": "The top is a saddle that was converged on DFT's forces, with a negative curvature along its mode. DFT relaxations from its two sides gave the structures before and after it. Those could stop at 0.05 eV/Å, so either may be a shelf and no true minimum.", "top_above_the_reactants_eV": {"rev-vdW-DF2": 1.31, "r²SCAN+rVV10": 1.39, "optB88-vdW": 1.35, "RPBE": 1.32, "range": "0.08 eV, 6% of their mean size (0.08 eV without RPBE)"}, "reaction_energy_eV": {"rev-vdW-DF2": 0.2, "r²SCAN+rVV10": 0.2, "optB88-vdW": 0.2, "RPBE": 0.13, "range": "0.07 eV, 38% of their mean size (0.00 eV without RPBE)", "signs": "agree"}, "rates": {"about": "By transition-state theory, at kT/h over the highest in free energy of the top and the two sides, with no tunnelling, diffusion or count of equivalent paths. Where two fragments meet, a constant is per site, and is to be multiplied by both coverages. The adsorbate's atoms vibrate harmonically on a rigid slab, with imaginary modes and those under 50 cm⁻¹ raised to that, which understates the entropy of what is loosely bound.", "°C": [200, 300, 400], "forward": {"rev-vdW-DF2_zero_point_change_to_the_top_eV": -0.12, "rev-vdW-DF2_prefactor_over_the_top_at_300_°C_per_s": "7.6e+12", "log10_rate_constant_per_s": {"rev-vdW-DF2": [0.1, 2.4, 4.0], "r²SCAN+rVV10": [-0.7, 1.7, 3.4], "optB88-vdW": [-0.3, 2.0, 3.7], "RPBE": [0.0, 2.3, 3.9], "range": [0.8, 0.7, 0.6], "range_without_RPBE": [0.8, 0.7, 0.6]}}, "backward": {"rev-vdW-DF2_zero_point_change_to_the_top_eV": -0.13, "rev-vdW-DF2_prefactor_over_the_top_at_300_°C_per_s": "2.8e+12", "log10_rate_constant_per_s": {"rev-vdW-DF2": [2.1, 3.9, 5.2], "r²SCAN+rVV10": [1.2, 3.2, 4.6], "optB88-vdW": [1.6, 3.5, 4.8], "RPBE": [1.2, 3.2, 4.6], "range": [0.9, 0.7, 0.6], "range_without_RPBE": [0.9, 0.7, 0.6]}}}, "in_rev-vdW-DF2": {"apart": {"CHCHCCH*": "C to 2 Ru (×2); C to 1 Ru; C to 3 Ru", "O*": "O to 2 Ru", "CHCCHC*": "C to 3 Ru; C to 1 Ru; C to 2 Ru (×2)", "OH*": "O to 2 Ru"}, "along_the_path": {"before": {"eV_against_the_top_on_the_structures_mesh": -1.1, "parting_C6–H7_Å": 1.1, "forming_H7–O8_Å": 2.31, "bonded": "C to 2 Ru (×2); C to 1 Ru; C to 3 Ru; O to 2 Ru"}, "top": {"eV_against_the_top_on_the_structures_mesh": 0.0, "parting_C6–H7_Å": 1.43, "forming_H7–O8_Å": 1.28, "bonded": "C to 2 Ru (×2); C to 1 Ru; C to 3 Ru; H to 1 Ru; O to 2 Ru"}, "after": {"eV_against_the_top_on_the_structures_mesh": -0.86, "parting_C6–H7_Å": 2.77, "forming_H7–O8_Å": 0.98, "bonded": "C to 2 Ru (×2); C to 1 Ru; C to 3 Ru; O to 2 Ru"}}, "at_the_top": {"bonds_to_the_slab_Å": {"C1–Ru(s)": [2.05, 2.16], "C3–Ru(s)": [2.09, 2.44], "C4–Ru(s)": [2.21], "C6–Ru(s)": [2.0, 2.17, 2.18], "H7–Ru(s)": [2.0], "O8–Ru(s)": [1.92, 2.09]}, "own_bonds_Å": {"C1–H2": 1.11, "C1–C3": 1.43, "C3–C4": 1.45, "C4–H5": 1.1, "C4–C6": 1.43}, "bader_charge_e": -1.66, "bader_charges_e": {"C1": -0.36, "H2": 0.04, "C3": -0.26, "C4": -0.09, "H5": 0.05, "C6": -0.56, "H7": 0.41, "O8": -0.9}, "work_function_eV": {"clean": 4.87, "with_it": 4.84}, "d_band_centre_of_the_bonded_atoms_when_clean_eV": -1.42, "largest_move_of_a_slab_atom_Å": 0.13, "wavenumbers_cm-1": "1657i 209 224 263 279 346 375 400 419 470 536 561 635 701 820 896 991 1070 1142 1220 1283 1420 2898 3000", "structure_Å": "C1 0.00 0.00 0.94; H2 0.04 0.19 2.03; C3 -1.13 -0.72 0.45; C4 -2.32 -0.97 1.23; H5 -2.50 -0.41 2.16; C6 -3.22 -1.99 0.79; H7 -4.16 -2.79 1.51; O8 -5.20 -3.53 1.47; Ru(s) 1.11 1.35 -0.12; Ru(s) 1.39 -1.29 -0.09; Ru(s) -0.89 -1.59 -1.43; Ru(s) -3.25 -0.42 -0.70; Ru(s) -2.87 -3.24 -0.73; Ru(s) -5.28 -1.98 0.07; Ru(s) -4.92 -4.83 0.08"}}, "run_times": ["a search for a fragment's poses with the learned potential PET-MAD (87 atoms): 473 s on 16 vCPUs (AMD EPYC).", "a search for a step's saddles with the learned potential PET-MAD (88 atoms): 2,623 s on 16 vCPUs (Intel Xeon).", "rev-vdW-DF2 search for a saddle and its ends in our DFT code, with the learned potential PET-MAD choosing the steps (88 atoms): 2,764 s on 16 vCPUs (Intel Xeon).", "rev-vdW-DF2 relaxation of a slab in our DFT code (80 atoms): 45 s on 16 vCPUs (AMD EPYC).", "rev-vdW-DF2 single point on a slab in our DFT code, with a search for lower electronic states, 3 runs (80 to 88 atoms): 29 to 454 s each on 16 vCPUs (AMD EPYC).", "r²SCAN+rVV10 single point on a slab in our DFT code, with a search for lower electronic states, 2 runs (80 to 88 atoms): 156 to 251 s each on 16 vCPUs (AMD EPYC).", "optB88-vdW single point on a slab in our DFT code, with a search for lower electronic states, 2 runs (80 to 88 atoms): 54 to 123 s each on 16 vCPUs (AMD EPYC, Intel Xeon).", "RPBE single point on a slab in our DFT code, with a search for lower electronic states, 2 runs (80 to 88 atoms): 37 to 77 s each on 16 vCPUs (AMD EPYC, Intel Xeon).", "searches for saddles and their ends with a learned potential, and not DFT (88 atoms): 22 s on one shared H100.", "rev-vdW-DF2 force constants of an adsorbate by finite differences in our DFT code, 2 runs (88 atoms): 493 to 587 s each on 16 vCPUs (AMD EPYC, Intel Xeon)."]}